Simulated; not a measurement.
{"film": "amorphous Ga–Zn oxide (Ga:Zn = 5:1)", "defect": "one added H", "series": "Added H atoms in amorphous Ga–Zn oxide (Ga:Zn = 5:1), from site to site", "method": "Plane-wave PAW DFT in our DFT code, at the one k-point (¼, ¼, ¼) and at the film's own fixed lattice. r²SCAN found the structures, with the middle of a smooth cutoff at 330 eV in the searches and then at 540 eV. HSE06, DD-PBE0 and HISS are single points at those structures, at 510 eV. DD-PBE0 has 1/ε∞ = 0.309 of exact exchange, by the film's calculated ε∞, and HISS is a double range-separated hybrid. An even number of electrons was relaxed without spin, and then tested for a lower magnetic state in r²SCAN, but in the hybrids only at saddles with a narrow gap. \"HSE06, relaxed\" is no single point, but has each structure converged again in HSE06. At each charge DFT relaxed starting structures about the site, and for a full shell that stayed there a learned potential proposed more. The lowest form at the site was taken, which needn't be the lowest in the cell. Where hops were searched, it then settled, step by step, into any lower minimum that it reaches with its electrons kept, either over less than 0.2 eV or, if that minimum is no hop away, by a way no higher than its lowest hop. Values are for the settled form unless they say otherwise. H was searched throughout one sphere, of radius 3.5 Å about an O, so its forms lie at different places. At +1 it's a hydroxyl. At −1 it was searched as H⁻ on metal, and separately as a hydroxyl beside two electrons that metals trap within 4.2 Å of the H, and a level takes the lower of those in each method unless it says otherwise. That second search mostly began by drawing two metals together as the O between them made way. It had no learned potential, hops or settling, so how fast its form arises is unknown, and charge 0 wasn't started from it. A formation energy has the Fermi level at the conduction edge, counts O from ½O₂ and H from ½H₂ at rest, and has Kumagai and Oba's correction for a charge's images. A level (q/q′) is the Fermi level at which those charges tie. Levels are counted from the same method's conduction edge in the perfect cell, with its atoms at rest, so a negative one is in the gap and a positive one in the band. That edge is at Γ, from a 2×2×2 mesh. Electrons that spread over more than a quarter of the atoms are the band's, and give no value. Atoms' shares and charges, lengths and harmonic wavenumbers are r²SCAN's. A free energy adds the ideal gas and three modes for each atom that comes or goes, and no other change in the film's vibrations or edges. To see whether the glass itself had relaxed, each full shell's form was undone, with any missing O put back in the best of up to 25 holes. A form one hop away wasn't, and may include such a gain. It's the end of one of the lowest few hops, and others may end lower. In, Ga and Zn count as bonded to O within 2.65, 2.35 and 2.5 Å, and to H within 2.45, 2.2 and 2.25. A bond to O is broken or made if it passes that by 0.15 Å on both sides. Coordinates are in Å from the O, the vacant site, the H or the middle of two H.", "film's_making": "The film is modelled by 8 cubic, periodic and stoichiometric cells of 174 atoms, with no surface and no hydrogen of their own. A learned potential cooled each from a melt, at 10 K/ps from 1,900 to 700 K, at no pressure. r²SCAN relaxed the cells to zero pressure, though a cube keeps a shear stress of about 1 GPa, and aged them: it put a vacancy (neutral, and +2) or a proton at each O, or a hydride beside each metal atom, relaxed, undid that and relaxed again, and kept any form that was over 0.04 eV lower with no O–O or metal–metal bond. A wider search can still find lower ones. A sputtered or ALD film isn't made so, and its structure may differ.", "known_errors": "At 34 sites r²SCAN's search was repeated with twice the effort and another seed. Of their 60 forms, 49 kept their energy within 0.05 eV. Seven came out lower, by up to 0.4 eV (about 30% of r²SCAN's gap), and four higher, by up to 0.75. Forms in five compositions were relaxed again in cells eight times as large, in r²SCAN at the lower cutoff and with no new search. Some bare vacancies then gave their electrons to the band, and fell by 0.4 to 1.5 eV (30% of r²SCAN's gap or more), so the small cell can hold forms that a film wouldn't. They were all three neutral ones whose filled level lay within 0.3 eV of the conduction edge, three of 13 from there to 0.7, and seven of nine at +1 within 0.6, but none of 13 deeper forms. With electrons kept at the defect, 39 levels moved by 0.05 eV (root mean square; 4% of that gap), and 81 formation energies by 0.06, but 20 others, in which more than five atoms move over 0.5 Å, by 0.18 (15%). At the same structures, 16 r²SCAN levels differed in VASP by 0.04 eV, and 40 formation energies by 0.07 (root mean squares; 3 and 5% of the gap). From each method's conduction edge, 29 levels lay on average 0.57 eV higher in r²SCAN than in the RPA with G₀W₀'s edge, and 0.40 higher in HSE06 (19 and 14% of G₀W₀'s gap). DD-PBE0's and HISS's differed from the RPA's by 2 and 5% of it (root mean squares), though their gaps are 17% wider. Those tests were made before the hydroxyl was searched at −1. With about twice the starts its energy stayed within 0.05 eV at 17 of 24 sites, fell at six, by up to 0.3 eV (about 25% of r²SCAN's gap), and rose at one, by 0.4. A site then also starts from the whole cell's other minima, which lowered about one in eight, by a median of 0.3 eV and up to 1.2. Others may be missed by as much. In cells eight times as large, 20 forms with two electrons trapped beside one H were relaxed again too. Five of the nine whose filled level lay over r²SCAN's conduction edge or within 0.3 eV of it gave them to the band, but none of 11 deeper ones. With their electrons kept, their levels moved by 0.05 eV (root mean square; 3% of r²SCAN's gap). With the hydroxyl, 13 r²SCAN levels differed in VASP by 0.02 eV (2% of the gap), and 11 lay on average 0.57 eV over the RPA's, HSE06's 0.36 over, DD-PBE0's 0.04 under and HISS's 0.06 over (19, 12, 1 and 2% of G₀W₀'s gap). The correction for images puts its whole charge at the H, which by a model of two point charges lowers its level by about 0.02 eV.", "lab_check": "We found no measured thermodynamic level or formation energy of this defect in an amorphous film, so those and their trends with composition are unchecked. r²SCAN and HSE06 make H a shallow donor in crystalline ZnO, In₂O₃ and β-Ga₂O₃, as H or muonium is observed to be, while DD-PBE0 and HISS put its (+1/−1) level 0.3 eV under β-Ga₂O₃'s conduction edge. In dense amorphous InGaZnO₄ each method makes the lowest H⁺ stabler than the lowest H⁻ up to the conduction edge, in all eight cells, and in HSE06 no neutral atom was stable at any of 58 sites, as measured carriers and muons imply. A hydroxyl beside two trapped electrons, which was searched after that check, is stabler than the cell's lowest H⁺ at the edge in one of them in DD-PBE0 and HISS, and in none in r²SCAN or HSE06. With no bar set, H⁻'s filled level there (at the 50 or so sites where it stood out from the valence band) was on average 27% shallower in HSE06 than a measured state that grows with H but may be OH's, and 3 to 6% deeper in HISS and DD-PBE0. Five of hydrogen's harmonic wavenumbers in crystalline ZnO and In₂O₃ were 5.3% from measured ones in r²SCAN (root mean square, with the stretches' anharmonicity taken out), which just misses our bar of 5%. HSE06's gap of amorphous InGaZnO₄ is 21% under measured ones, and DD-PBE0's and HISS's are 8 to 9% over.", "cell": {"atoms": "Ga60 Zn12 O102", "side_Å": 12.86, "film's_density_g/cm³": 5.2}, "site": "cell 7, site 93, an O that was chosen at random, apart from its cell's others", "cell's_gap_eV": {"r²SCAN": 2.26, "HSE06": 3.5, "DD-PBE0": 4.81, "HISS": 4.45, "HSE06, relaxed": 3.53}, "calculated_static_permittivity_in_the_correction": 11.0, "charges": [{"charge": "+1", "starting_structures": "60, of which 16 went to another place or bonding", "hydrogen_is": "a hydroxyl", "hydrogen": [{"nearest_O_Å": 0.997, "next_O_Å": 1.71, "between_those_O_Å": 2.69, "nearest_O's_metals": "Ga at 1.86 Å (5 O), Ga at 1.94 Å (5 O)", "Bader_charge_e": 0.63}], "from_the_chosen_site_Å": 2.92, "film's_change": {"furthest_move": "O by 0.75 Å", "move_over_0.5_Å": "1 O", "bonds_broken": "1 Ga–O"}, "atoms_within_3.5_Å_xyz": "H 0.00 0.00 0.00; O 0.15 0.69 -0.71; O 0.04 -1.23 1.19; Ga -0.99 -0.10 -2.06; O -2.18 -0.49 -0.55; Ga 1.87 1.32 -0.39; Ga 0.98 -0.20 2.29; O 1.74 1.24 1.48; O 0.36 -1.30 -2.73; O 2.73 -0.05 -1.35; Ga 0.17 -3.04 1.16; O -1.98 1.50 -2.19; Ga -3.05 1.13 -0.64; Ga -2.78 -1.86 0.47", "H's_wavenumbers_cm⁻¹": [3093, 1353, 777], "formation_energy_eV": {"r²SCAN": -0.21, "HSE06": 0.02, "DD-PBE0": 0.53, "HISS": 0.34, "HSE06, relaxed": 0.04}, "of_which_the_images'_correction_in_r²SCAN_eV": 0.13, "to_add_for_a_free_energy_eV": {"for its H, against 0.05 bar of H₂": {"100 °C": 0.44}}}, {"charge": "0", "searched_without": "any start from the hydroxyl beside trapped electrons, which with one electron may be a form too, and the lowest", "starting_structures": "2, of which 2 gave electrons to the conduction band", "no_form": "r²SCAN found none here, and the hybrids weren't tried."}, {"charge": "−1", "searched_as": "H⁻ on metal", "starting_structures": "45, of which 11 went to another place or bonding and 4 gave electrons to the conduction band", "hydrogen_is": "H on metal", "hydrogen": [{"nearest_O_Å": 2.445, "its_metals": "Ga at 1.68 Å (4 O), Ga at 1.81 Å (4 O)", "Bader_charge_e": -0.47}], "from_the_chosen_site_Å": 2.48, "film's_change": {"furthest_move": "O by 1.53 Å", "move_over_0.5_Å": "1 O and 1 Ga", "bonds_broken": "2 Ga–O", "bonds_made": "1 Ga–O"}, "atoms_within_3.5_Å_xyz": "H 0.00 0.00 0.00; Ga -1.38 0.97 -0.04; Ga 1.53 0.00 -0.97; O 2.19 0.94 0.54; O 0.38 -0.61 -2.34; O -2.18 -0.43 -1.18; O -0.47 2.37 0.83; Ga -1.05 -1.72 -1.90; Ga 1.25 2.38 1.29; O -2.72 0.60 1.22; O -0.52 -0.34 2.99; O 2.74 -1.43 -0.79; O -0.85 -3.04 -0.59; O 1.93 1.41 -2.17; O 1.09 -2.74 1.77", "H's_wavenumbers_cm⁻¹": [1535, 984, 851], "highest_filled_Kohn–Sham_level_with_over_8%_on_H,_where_near_or_over_the_valence_edge_eV": {"r²SCAN": -1.99, "HSE06": -3.06, "DD-PBE0": -4.33, "HISS": -3.97, "HSE06, relaxed": -3.11}, "formation_energy_eV": {"r²SCAN": 0.59, "HSE06": 0.48, "DD-PBE0": -0.03, "HISS": 0.25, "HSE06, relaxed": 0.45}, "of_which_the_images'_correction_in_r²SCAN_eV": 0.13, "to_add_for_a_free_energy_eV": {"for its H, against 0.05 bar of H₂": {"100 °C": 0.33}}}, {"charge": "−1", "searched_as": "a hydroxyl beside two trapped electrons", "starting_structures": "86, of which 6 gave electrons to the conduction band, 26 went to another place or bonding and 4 trapped their charge elsewhere in the film", "hydrogen_is": "a hydroxyl", "hydrogen": [{"nearest_O_Å": 0.974, "next_O_Å": 2.02, "between_those_O_Å": 2.91, "nearest_O's_metals": "Ga at 1.96 Å (5 O), Ga at 1.97 Å (5 O)", "Bader_charge_e": 0.6}], "trapped_electrons": {"of_the_highest_filled_level": "Ga with 3 O has 18% (and gains 0.66 e), Ga with 3 O has 15% (and gains 0.57 e)", "closest_of_those_metals": "Ga–Ga at 2.48 Å, against 3.15 in the perfect film"}, "from_the_chosen_site_Å": 3.23, "film's_change": {"furthest_move": "O by 2.78 Å", "move_over_0.5_Å": "2 O and 1 Ga", "bonds_broken": "5 Ga–O", "bonds_made": "3 Ga–O and 1 Zn–O"}, "atoms_within_3.5_Å_xyz": "H 0.00 0.00 0.00; O 0.20 0.95 -0.03; O -0.69 -1.69 -0.88; O 1.11 -1.38 1.44; Ga 1.63 1.23 -1.35; Ga -1.01 -0.45 -2.27; Ga -1.31 2.16 -0.34; Ga -0.01 -0.53 2.64; O -2.13 0.85 -1.46; O -1.80 -0.93 1.91; O 0.39 0.70 -2.69; Ga -1.61 -2.32 0.64; Zn 2.81 -0.88 0.69; O 2.84 -0.20 -1.16; O -2.32 1.89 1.24; O 2.45 2.29 0.01; Zn 0.50 -3.22 -1.10", "H's_wavenumbers_cm⁻¹": [3550, 1002, 745], "trapped_electrons'_Kohn–Sham_level_eV": {"r²SCAN": -1.76, "HSE06": -2.62, "DD-PBE0": -3.81, "HISS": -3.35, "HSE06, relaxed": -2.63}, "formation_energy_eV": {"r²SCAN": 0.23, "HSE06": 0.08, "DD-PBE0": -0.4, "HISS": -0.09, "HSE06, relaxed": 0.05}, "of_which_the_images'_correction_in_r²SCAN_eV": 0.11, "to_add_for_a_free_energy_eV": {"for its H, against 0.05 bar of H₂": {"100 °C": 0.44}}, "relaxed_at_+1,_in_r²SCAN_at_the_lower_cutoff": {"over_the_form_given_at_+1_eV": 2.62, "film's_furthest_atom_from_its_first_place_Å": 2.73}}], "level_(+1/−1)_from_the_conduction_edge_eV": {"r²SCAN": 0.22, "HSE06": 0.03, "DD-PBE0": -0.46, "HISS": -0.22, "HSE06, relaxed": 0.0}, "that_level_with_each_form_at_−1_eV": {"searched as H⁻ on metal": {"r²SCAN": 0.4, "HSE06": 0.23, "DD-PBE0": -0.28, "HISS": -0.05, "HSE06, relaxed": 0.2}, "searched as a hydroxyl beside two trapped electrons": {"r²SCAN": 0.22, "HSE06": 0.03, "DD-PBE0": -0.46, "HISS": -0.22, "HSE06, relaxed": 0.0}}, "stable_charge_at_the_conduction_edge,_before_any_hop": {"r²SCAN": "+1", "HSE06": "+1", "DD-PBE0": "−1", "HISS": "−1", "HSE06, relaxed": "+1"}, "those_methods_agree_on_it": false, "notes": ["In the first form at −1, the film doesn't go back once the defect is undone, but in r²SCAN stays 0.45 eV over where it began.", "In the second form at −1, the film doesn't go back once the defect is undone, but in r²SCAN stays 3.14 eV over where it began."], "note_on_the_runs": "A run of rough relaxations has up to four, with the time of all and the steps of the longest.", "run_times": ["rough r²SCAN relaxations of a search, in our DFT code, 58 runs (174 to 175 atoms): 52 to 2,028 s each on 4 vCPUs (AMD EPYC, Intel Xeon).", "relaxations with a learned potential, and not DFT, 2 runs (175 atoms): 7 to 8 s each on one shared H100.", "r²SCAN relaxation and single point, in our DFT code, 6 runs (174 to 175 atoms): 220 to 373 s each on 8 vCPUs (AMD EPYC, Intel Xeon).", "single points in HSE06, DD-PBE0, HISS, with the search for lower states, in our DFT code, 4 runs (174 to 175 atoms): 38 to 68 s each on one H100.", "HSE06 relaxation and single point, in our DFT code, 4 runs (174 to 175 atoms): 22 to 26 s each on one H100.", "r²SCAN force constants by finite differences, in our DFT code, 3 runs (175 atoms): 351 to 728 s each on 8 vCPUs (AMD EPYC, Intel Xeon).", "the molecule H₂ in each method, in our DFT code (2 atoms): 41 s on one H200.", "single points in r²SCAN, HSE06, DD-PBE0, HISS, with the search for lower states, in our DFT code (174 atoms): 127 s on one H100.", "single points in HSE06, with the search for lower states, in our DFT code (174 atoms): 41 s on one H100."]}